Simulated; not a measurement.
{"formula": "CdIn2TiO6", "space_group": "R3", "property": "spin–orbit splittings at the band edges", "method": {"name": "r²SCAN with spin–orbit coupling", "program": "dft", "known_error": "In our tests on 11 semiconductors with no atom heavier than tellurium, r²SCAN's split-off energies were typically 5% under the measured ones (in Carrier and Wei, arXiv:cond-mat/0403409), while its gaps are usually too narrow, and its spin splittings have had only one test against measurement (Sakano et al., arXiv:1205.3005)."}, "notes": ["The bands, and so the gap, were made self-consistent with spin–orbit coupling, with no atom moved.", "Coordinates of k are in the reciprocal axes of the conventional cell.", "The remaining notes are on the crystal's structure and ground state.", "The gap in r²SCAN is typically 20 to 30% too narrow, by our tests."], "structure": {"cell": {"a": 5.431, "c": 14.451}, "sites": [["Cd", "3a", 0, 0, 0], ["In", "3a", 0, 0, 0.2214], ["In", "3a", 0, 0, 0.7255], ["Ti", "3a", 0, 0, 0.5148], ["O", "9b", 0.0284, 0.3389, 0.1233], ["O", "9b", 0.0641, 0.6827, 0.28]], "relaxed_in": "r²SCAN", "starting_structure": "a calculated one from the Alexandria database"}, "values": {"r²SCAN_gap_without_the_coupling_eV": 2.62, "r²SCAN_gap_with_the_coupling_eV": 2.61, "valence_top_at": "near k = (0, 0, 1)", "conduction_bottom_at": "Γ", "valence_spin_splitting_meV": 7, "conduction_spin_splitting_meV": 0, "conduction_spin_splitting_coefficient_α_eV_Å": "under 0.05"}, "ground_state": {"method": "r²SCAN", "program": "dft", "energy_above_hull_meV_per_atom": 54, "magnetic_order": "none"}, "notes_on_the_results": {"notes": ["Without the coupling, neither edge is a threefold level that lies clear of the other bands, so no split-off energy is given.", "Spins at the valence edge: the band's two branches lie 7.1 meV apart. The edge is a valley away from the k-points at which time reversal makes them meet, so it has no linear coefficient.", "Spins at the conduction edge: the band's two branches lie within 1 meV of each other. Near Γ they have no splitting that is linear in k, or one with a coefficient under 0.05 eV Å. The fit gives about 0.007, which is too small to be resolved here."]}, "run_times": {"this_property": ["r²SCAN+SOC single point with band energies (10 atoms, 98 k-points, with a search for the band edges over many further k-points): 21 s on 16 vCPUs (Intel Xeon)."]}}